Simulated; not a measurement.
{"formula": "Nd2Bi", "space_group": "I4/mmm", "property": "magnetic moments under pressure", "method": {"name": "r²SCAN+rVV10, from cells of slightly less and more volume with the shape and atoms relaxed, at 0 K", "program": "our DFT code", "known_error": "In our tests of r²SCAN on three strongly magnetic metals, the net moment's fall with pressure was within 12% of the measured one in two of them, but three times too small in YFe₂, and in 29 crystals whose d ln m/d ln V was 1 or more, another meta-GGA found no magnetic order in half, and typically differed by a factor of two in the rest; none of those tests used our PAW files with 4f in the core."}, "notes": ["The values leave out spin–orbit coupling.", "The remaining notes are on the crystal's structure and ground state.", "Nd is calculated as trivalent, with its 4f electrons held in the core, so their moment and levels are left out. Its PAW file is pslibrary's, regenerated with an added f projector that was set by agreement with VASP.", "The ground state's values with spin–orbit coupling are our DFT code's without it, plus the changes that VASP finds in r²SCAN, since our DFT code can't add it with our PAW files that hold 4f electrons in the core."], "caution": "The crystal's structure or ground state is in some doubt; see the notes after the results.", "values": {"log_moment_slope_with_log_volume": 1.67, "hydrostatic_bulk_modulus_GPa": 57.9}, "structure": {"cell": {"a": 4.59, "c": 18.043}, "sites": [["Nd", "4c", 0, 0.5, 0], ["Nd", "4e", 0, 0, 0.1797], ["Bi", "4e", 0, 0, 0.3616]], "relaxed_in": "r²SCAN+rVV10", "starting_structure": "a calculated one from the Materials Project"}, "ground_state": {"method": "r²SCAN+rVV10", "program": "our DFT code", "energy_above_hull_meV_per_atom": 0, "magnetic_order_without_4f_moments": "ferromagnetic"}, "notes_on_the_results": {"notes": ["With 2% less and more volume (steps of 0.02 in ln V), and the shape and atoms relaxed, in the same magnetic order, the pressure changes by +1.21 and −1.11 GPa, which is a bulk modulus of 57.9 GPa. Each 1% of volume changes a by 0.38% and c by 0.25%.", "The integral of the spin density's size, which is 0.28 μB per atom, changes by −3.17% when squeezed and by +3.50% when stretched, so d ln m/d ln V is 1.67. The net moment changes by −0.023 and +0.026 μB per formula unit.", "The remaining notes are on the crystal's structure and ground state.", "DFT often gives a metal weak moments, outside its 4f shells, that the real one lacks, so this one's may not be real."]}, "run_times": {"this_property": ["Our DFT code, r²SCAN+rVV10 relaxation in a fixed cell, 5 runs (6 atoms, 512 k-points, spin-polarised): from 20 s (2 steps) to 33 s (3 steps) on 16 vCPUs (AMD EPYC), summing to 2.2 min."]}}